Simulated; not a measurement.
{"formula": "Na2SrVO(PO4)2", "space_group": "Pnma", "property": "relaxed structure and formation energy", "method": {"name": "r²SCAN+U (U = 1 eV on V)", "program": "dft", "known_error": "On oxides and halides with a U in our tests, it missed measured formation enthalpies by 0.03 eV per atom and volumes by 1% on average. Its competing phases and elements may have used any of our builds. Put on one zero, their energies agreed within 0.13 meV per atom in nine of ten, but about one magnetic run in fifty ended in another state."}, "notes": ["A learned potential took the relaxation's first steps, and DFT finished it. No distortion of lower symmetry was looked for, except any that an order of spins or orbitals brings, so the crystal may be unstable against one.", "The hull is built from a list of measured and predicted phases of these elements, in the same method. Most of those were relaxed by a learned potential and then loosely by DFT, which in a few left the potential's cell as it was.", "The energies of the metals with a U, and of O₂, F₂ and Cl₂, each have a shift that is fitted to measured formation enthalpies.", "A label such as P1 counts that element's sites, in the structure's order.", "Our list of phases has no other structure of this formula, so none was compared.", "In our tests on six oxides and oxyhalides of Ti or V with one d electron, the gap in r²SCAN with a U was 0.1 to 0.7 eV too narrow in three, but about 0.8 too wide in the three whose measured gaps are only 0.1 to 0.2 eV.", "r²SCAN+U can choose the wrong magnetic order, or give one to a crystal that really has none.", "A U can give moments to a compound with one d electron that really has none, as it does the metal SrVO₃, and VO₂, whose ions really pair."], "caution": "Some of these results are doubtful; see the notes after them.", "structure": {"cell": {"a": 10.631, "b": 6.619, "c": 10.264}, "sites": [["Na", "8d", 0.2169, 0, 0.1358], ["Sr", "4c", 0.0571, 0.25, 0.4026], ["V", "4c", 0.0281, 0.25, 0.8109], ["P", "4c", 0.315, 0.25, 0.9165], ["P", "4c", 0.413, 0.25, 0.3688], ["O", "4c", 0.1033, 0.25, 0.6742], ["O", "4c", 0.1703, 0.25, 0.9324], ["O", "4c", 0.2844, 0.25, 0.3007], ["O", "4c", 0.3521, 0.25, 0.7713], ["O", "4c", 0.4014, 0.25, 0.5176], ["O", "8d", 0.0076, 0.564, 0.8203], ["O", "8d", 0.1319, 0.5657, 0.4867]], "relaxed_in": "r²SCAN+U (U = 1 eV on V)", "before_relaxation": {"source": "a calculated one from the Materials Project", "space_group": "Pnma", "cell": {"a": 10.804, "b": 6.721, "c": 10.381}, "sites": [["Na", "8d", 0.2173, 0.0001, 0.1347], ["Sr", "4c", 0.0573, 0.25, 0.4044], ["V", "4c", 0.0282, 0.25, 0.8122], ["P", "4c", 0.3161, 0.25, 0.9149], ["P", "4c", 0.4135, 0.25, 0.3683], ["O", "4c", 0.1035, 0.25, 0.6725], ["O", "4c", 0.1725, 0.25, 0.9308], ["O", "4c", 0.2848, 0.25, 0.303], ["O", "4c", 0.3526, 0.25, 0.7698], ["O", "4c", 0.4043, 0.25, 0.5173], ["O", "8d", 0.008, 0.5654, 0.8192], ["O", "8d", 0.1314, 0.5667, 0.4849]]}}, "values": {"formation_energy_eV_per_atom": -2.748, "energy_above_hull_meV_per_atom": 0, "band_gap_eV": 2.35, "gap_is_direct": false, "least_direct_gap_eV": 2.4, "density_g_per_cm3": 3.59, "volume_Å3_per_atom": 12.04, "magnetic_order": "ferromagnetic", "kind_of_order_is_decided_in_this_method": false, "net_moment_μB_per_formula_unit": 1.0, "dimensions_of_bonding": 3, "is_polar": false, "nearest_neighbours_Å": {"P–O": 1.52, "V–O": 1.61, "Na–O": 2.26, "Sr–O": 2.4}, "neighbours": {"Na": "7 O at 2.26 to 2.71 Å [distorted NaO₇ pentagonal bipyramid]", "Sr": "8 O at 2.40 to 2.83 Å", "V": "6 O (1 at 1.61 and 5 at 1.96 to 2.22 Å) [VO₆ octahedron, uneven bonds, angles 77 to 100°]", "P1 and P2": "4 O at 1.52 to 1.57 Å", "O1": "1 V at 1.61 Å, 2 Na at 2.56 Å and 1 Sr at 2.83 Å", "O2": "1 P at 1.55 Å, 1 V at 1.96 Å (P–O–V 134°) and 2 Na at 2.71 Å", "O3": "1 P at 1.54 Å, 2 Na at 2.47 Å and 1 Sr at 2.63 Å", "O4 and O5": "1 P at 1.53 to 1.54 Å, 1 V at 2.05 to 2.22 Å and 2 Na at 2.28 to 2.41 Å", "O6": "1 P at 1.57 Å, 1 V at 2.09 Å (P–O–V 137°), 1 Na at 2.46 Å and 1 Sr at 2.69 Å", "O7": "1 P at 1.52 Å, 1 Na at 2.26 Å and 2 Sr at 2.40 and 2.61 Å"}, "shortest_distances_of_other_pairs_Å": {"Na–P": 2.98, "Na–V": 3.13, "Na–Na": 3.31, "Na–Sr": 3.62}, "lowest_mixture_of_other_formulas": [{"formula": "NaVO(PO4)", "space_group": "P2_1/c", "share_of_atoms": 0.356, "formation_energy_eV_per_atom": -2.557, "structure_is_from": "the Materials Project"}, {"formula": "Na4VO(PO4)2", "space_group": "Pbca", "share_of_atoms": 0.356, "formation_energy_eV_per_atom": -2.512, "structure_is_from": "the Materials Project"}, {"formula": "Sr3(PO4)2", "space_group": "R-3m", "share_of_atoms": 0.289, "formation_energy_eV_per_atom": -3.253, "structure_is_from": "the Materials Project"}], "energy_above_that_mixture_meV_per_atom": -6}, "measured": ["Measured at an unlisted temperature: a = 10.648 Å, b = 6.622 Å and c = 10.254 Å (Chernaya et al., Journal of Solid State Chemistry 177, 2875, 2004; COD 1533356). The relaxed volume is 0.1% smaller. Only the cell is compared, since that entry's coordinates are uncertain.", "Measured: volume 12.05 Å³/atom (diffraction)."], "notes_on_the_results": {"notes": ["The lowest orders that were compared lie within 1 meV per magnetic atom of each other, so in this method the crystal would order only below about 10 K, if at all, unless other pairs of spins couple more strongly.", "Through its 7 O, Na shares faces with 1 Na and 1 V, edges with 1 Na, 2 Sr and 1 P, and corners with 1 Sr, 2 V and 4 P. Through its 8 O, Sr shares edges with 4 Na, 2 Sr and 2 P, and corners with 2 Na, 3 V and 3 P. Through its 6 O, V shares faces with 2 Na, and corners with 4 Na, 3 Sr and 5 P. Through its 4 O, P1 shares edges with 2 Na and 1 Sr, and corners with 2 Na, 2 Sr and 2 V. Through its 4 O, P2 shares an edge with 1 Sr, and corners with 6 Na, 1 Sr and 3 V.", "The formation energy is relative to bcc Na, fcc Sr (ferromagnetic in r²SCAN, unlike the real metal; the moments lower that metal by about 8 meV per Sr atom), V's fitted energy, black P (measured enthalpies usually start from red P or else from white P, which lies higher) and O₂'s fitted energy.", "The relaxed crystal is itself among the listed phases, one from the Materials Project, and the Materials Project or the COD lists a sample in its space group.", "The magnetic order is undecided, since the lowest states are too close to rank with confidence.", "Occupations of the d shells' natural orbitals, out of 1 for each spin, with U = 1 eV on V: V, majority 0.99, 0.37, 0.28, 0.27, 0.22 and minority 0.32, 0.22, 0.21, 0.20, 0.08.", "The electrons with a U may settle in several states, and this is the lowest that a search found in this cell.", "The band gap is indirect, from a point near k = (0.33, 0, 0) to the zone-boundary point k = (0, 0.5, 0.5). Both edges of the gap belong to the majority spin. The least direct gap within one spin lies at the zone-boundary point k = (0, 0.5, 0.5). Here k is in the reciprocal axes of the conventional cell."]}, "run_times": {"relaxation_and_ground_state": ["The learned potential PET-OMat, first guess at the structure, which DFT may not use (60 atoms): 17 s on 4 vCPUs (AMD EPYC).", "r²SCAN+U single point, 19 runs (spin-polarised): from 14 s (60 atoms, 12 k-points, light settings) to 95 s (60 atoms, 54 k-points) on 16 vCPUs, summing to 11 min.", "r²SCAN+U single point (60 atoms, 16 k-points, light settings): 24 s on 4 vCPUs (AMD EPYC).", "r²SCAN+U search for the lowest filling of the orbitals, 2 runs (60 atoms, 4 k-points, spin-polarised, light settings): 42 to 98 s each on 4 vCPUs (AMD EPYC).", "r²SCAN+U relaxation (60 atoms, 16 k-points, spin-polarised, 7 steps): 83 s on 16 vCPUs (Intel Xeon).", "r²SCAN+U single point with band energies, 3 runs (60 atoms, 54 k-points, spin-polarised): from 47 s (bands at 10 k-points) to 2.1 min (bands at 50 k-points) on 16 vCPUs (AMD EPYC), summing to 3.9 min.", "Together these used 4.4 vCPU-hours."]}}